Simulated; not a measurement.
{"formula": "KAs4O6Br", "space_group": "P6/mmm", "property": "Seebeck coefficient against doping and temperature", "of": {"carriers": "electrons"}, "method": {"name": "Boltzmann equation at a constant relaxation time, on HSE06's bands with spin–orbit coupling, as our own script fitted them to its levels and r²SCAN's", "program": "The DFT code and BoltzTraP2 26.3.1", "known_error": "In our only tests with gaps over 1 eV in r²SCAN, on three oxides and TiCoSb, whose gaps reach 2.2 eV, it fell short of all 14 measured coefficients, typically by a third. Our checks add no k-points between the lines that a note describes, so a value can occasionally be off by several times what they show, above all where many bands cross near an edge, as in a supercell."}, "notes": ["Each mass is that of one parabolic band with as many electrons and the same conductivity or Seebeck coefficient.", "The values without an axis are for grains of all orientations side by side.", "While one sign of carrier conducts, the coefficient depends on how the relaxation time changes with energy, and not on its length. The second set of values has scattering in proportion to the density of states, which in doped crystals missed measurements by more, nearly always falling short, and sometimes had the wrong sign.", "Doping only moves the Fermi level in the static crystal's bands, which is crude at 10²¹ per cm³. Phonon drag and polarons are left out, and whether the crystal can be so doped or so heated isn't calculated.", "The remaining notes are on the crystal's structure and ground state.", "The gap in r²SCAN+rVV10 is typically 20 to 30% too narrow, by our tests."], "caution": "Some of these results are doubtful; see the notes after them.", "structure": {"cell": {"a": 5.252, "c": 8.805}, "sites": [["K", "1a", 0, 0, 0], ["As", "4h", "1/3", "2/3", 0.2908], ["O", "6i", 0.5, 0, 0.1799], ["Br", "1b", 0, 0, 0.5]], "relaxed_in": "r²SCAN+rVV10", "starting_structure": "a measured one from the Crystallography Open Database"}, "values": {"net_doping_per_cm3": [1e+18, 1e+19, 1e+20, 1e+21], "seebeck_coefficient_microvolt_per_K": {"300 K": [-593, -396, -211, -80], "600 K": [-702, -504, -309, -137], "900 K": [-754, -556, -359, -172]}, "seebeck_coefficient_with_scattering_by_density_of_states_microvolt_per_K": {"300 K": [-526, -330, -149, -44], "600 K": [-630, -432, -241, -90], "900 K": [-693, -495, -300, -130]}, "seebeck_coefficient_by_axis_microvolt_per_K": {"a": {"300 K": [-596, -399, -214, -83], "600 K": [-706, -508, -314, -140], "900 K": [-759, -561, -364, -175]}, "c": {"300 K": [-583, -386, -199, -63], "600 K": [-679, -481, -286, -114], "900 K": [-729, -531, -334, -149]}}, "conductivity_over_relaxation_time_1e18_per_ohm_m_s": {"300 K": [0.03, 0.3, 3.0, 28], "600 K": [0.028, 0.28, 2.8, 27], "900 K": [0.027, 0.27, 2.6, 25]}, "conductivity_over_relaxation_time_by_axis_1e18_per_ohm_m_s": {"a": {"300 K": [0.036, 0.36, 3.6, 35], "600 K": [0.035, 0.35, 3.5, 34], "900 K": [0.034, 0.34, 3.4, 32]}, "c": {"300 K": [0.018, 0.18, 1.7, 13], "600 K": [0.015, 0.15, 1.4, 12], "900 K": [0.012, 0.12, 1.2, 10]}}, "fermi_level_above_the_conduction_band_bottom_eV": {"300 K": [-0.11, -0.05, 0.02, 0.15], "600 K": [-0.28, -0.16, -0.04, 0.13], "900 K": [-0.48, -0.3, -0.12, 0.1]}, "conductivity_mass_in_electron_masses": {"300 K": [0.94, 0.94, 0.95, 1.0], "600 K": [0.99, 0.99, 1.0, 1.1], "900 K": [1.1, 1.1, 1.1, 1.1]}, "seebeck_mass_in_electron_masses": {"300 K": [2.2, 2.2, 2.3, 2.8], "600 K": [2.5, 2.5, 2.5, 2.7], "900 K": [2.5, 2.5, 2.5, 2.5]}, "highest_power_factor_over_relaxation_time_1e10_W_per_m_K2_s": {"300 K": 18, "600 K": 50, "900 K": 74}, "doping_at_that_power_factor_per_cm3": {"300 K": 7e+20, "600 K": 1e+21, "900 K": 1e+21}, "seebeck_coefficient_at_that_power_factor_microvolt_per_K": {"300 K": -99, "600 K": -139, "900 K": -172}, "with_a_coefficient_of_at_least_100_microvolt_per_K": {"highest_power_factor_over_relaxation_time_1e10_W_per_m_K2_s": {"300 K": 18}, "doping_at_that_power_factor_per_cm3": {"300 K": 6e+20}, "seebeck_coefficient_at_that_power_factor_microvolt_per_K": {"300 K": -101}}, "gap_of_these_bands_eV": 4.29}, "ground_state": {"method": "r²SCAN+rVV10", "program": "dft", "energy_above_hull_meV_per_atom": 0, "magnetic_order": "none"}, "notes_on_the_results": {"notes": ["The bands are r²SCAN's, corrected by a fit to HSE06's own levels at 38 k-points. Near the edges the fit misses a point that is left out of it by about 4 meV, on average.", "The bands have a gap of 4.29 eV, against a gap of 3.63 eV in r²SCAN with spin–orbit coupling.", "Within 0.3 eV of their bottom, the conduction bands have minima at Γ (one valley), at K (2 valleys, 0.01 eV higher), at Γ (one valley, 0.07 eV higher) and at Γ (one valley, 0.09 eV higher). Valleys with a barrier of under 15 meV between them count as one. Where two bands cross, the interpolation can make the crossing look like a valley.", "The sums count the calculated bands' states within 1.2 eV of the band edges, with BoltzTraP2's limit on the Fermi function's argument (fd._FD_XMAX) set to 60. For the second set, our script finds the mean squared velocity at each energy in bins of 0.005 meV, on up to eight randomly shifted k-meshes.", "BoltzTraP2 interpolated the bands from 187 k-points that symmetry leaves distinct, and misses further points near the edges by about 2 meV. The crystal's lattice planes lie up to 8.8 Å apart, so each k-point near a band edge was put on a line of 20 across the zone, at right angles to those planes. As a check, the sums were repeated with lines of half as many, and with a Fourier series that is smoother from one line to the next, each time with other random shifts. That changes the given tables of Seebeck coefficients and conductivities by 1% or less, with a coefficient's size taken as at least 86 μV/K and at most 500.", "The highest power factor is sought among the dopings of 10¹⁷ to 10²¹ per cm³ that give the coefficient the carriers' own sign, and leave the Fermi level within 0.5 eV of the gap. At 900 K it is still rising at one of those limits. At 300 K its coefficient is under 100 μV/K in size, so the carriers' own conduction of heat would leave a poor thermoelectric."]}, "run_times": {"this_property": ["r²SCAN single point, 2 runs (12 atoms): 6 s (75 k-points) and 7 s (245 k-points) on 4 vCPUs (AMD EPYC).", "r²SCAN single point with band energies, 2 runs (12 atoms, 75 k-points): 9 s (bands at 49 k-points) and 10 s (bands at 32 k-points) on 4 vCPUs (AMD EPYC).", "r²SCAN+SOC single point with band energies, 4 runs (12 atoms, 75 k-points): from 6 s (bands at 8 k-points) to 25 s (bands at 100 k-points) on 16 vCPUs (Intel Xeon), summing to 47 s.", "Gaussian-process model of a hybrid's correction to the bands, 3 runs: 1 s each on 4 vCPUs, summing to 3 s.", "HSE06+SOC single point with band energies, 2 runs (12 atoms, 32 k-points, light settings): 2.5 min (bands at 18 k-points) and 6.6 min (bands at 12 k-points) on 16 vCPUs (Intel Xeon).", "r²SCAN+SOC single point with band energies (12 atoms, 75 k-points, bands at 108 k-points): 23 s on 16 vCPUs (Intel Xeon).", "BoltzTraP2, band interpolation and Boltzmann transport, 3 runs (12 atoms, 8 bands): from 21 s to 24 s (both of those: 187 irreducible k-points) on 4 vCPUs (AMD EPYC), summing to 66 s.", "BoltzTraP2, band interpolation and search for valleys (12 atoms, 8 bands, 85 irreducible k-points): 3 s on 4 vCPUs (AMD EPYC).", "Together these used 2.8 vCPU-hours."]}}